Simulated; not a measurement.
{"formula": "Cs2PbMnBr6", "space_group": "P-3m1", "property": "electric field gradients and quadrupole couplings", "method": {"name": "r²SCAN+U+rVV10 (U = 1.7 eV on Mn)", "program": "dft", "known_error": "In our tests on 74 crystals, none a known magnet or with a U, 83 quadrupole couplings lay typically 10% from the measured ones, but small ones can be far off, and in four salts with nearly degenerate d orbitals Fe's Mössbauer splittings were mostly 1.6 to 3 times too large."}, "notes": ["The gradients are for atoms at rest. Vzz is the tensor's principal value of largest size. A coupling is the size of eQVzz/h, for the isotope's tabulated quadrupole moment Q (Stone, IAEA, INDC(NDS)-0833, 2021).", "Spin–orbit coupling is left out, which can move the gradients at and beside Pb. In our tests it moved some heavy elements' by next to nothing, and Bi's in Bi₂Se₃ by over half.", "We haven't compared a gradient at Pb with measurement, so the known error doesn't cover it.", "The gradients are those of the magnetic state, whose order, uneven filling of the orbitals or slight distortion can give a site a gradient or an asymmetry that the structure's symmetry forbids. Where it makes a site's atoms differ, the largest is given. An NQR line leaves out the hyperfine field of that order, which would split it.", "The remaining notes are on the crystal's structure and ground state.", "In our tests on five chlorides and bromides, the gap in r²SCAN with a U was up to 1.5 eV too narrow.", "With spin–orbit coupling a gap in r²SCAN+U+rVV10 is usually too narrow, so it needn't be nearer the real one than the gap without.", "r²SCAN+U+rVV10 can choose the wrong magnetic order, or give one to a crystal that really has none."], "structure": {"cell": {"a": 7.679, "c": 7.043}, "sites": [["Cs", "2d", "1/3", "2/3", 0.2754], ["Pb", "1a", 0, 0, 0], ["Mn", "1b", 0, 0, 0.5], ["Br", "6i", 0.1682, 0.8318, 0.72]], "relaxed_in": "r²SCAN+U+rVV10 (U = 1.7 eV on Mn)", "starting_structure": "a calculated one from the Alexandria database"}, "values": {"sites": {"Cs": {"Vzz_1e21_V_per_m2": 3.49, "asymmetry": 0.0, "isotope": "133Cs", "quadrupole_coupling_size_MHz": 0.289, "highest_NQR_line_MHz": 0.062}, "Pb": {"Vzz_1e21_V_per_m2": -8.04, "asymmetry": 0.0}, "Mn": {"Vzz_1e21_V_per_m2": 0.32, "asymmetry": 0.0, "isotope": "55Mn", "quadrupole_coupling_size_MHz": 2.55, "highest_NQR_line_MHz": 0.766}, "Br": {"Vzz_1e21_V_per_m2": -10.7, "asymmetry": 0.25, "Vzz_axis": "at right angles to c", "isotope": "79Br", "quadrupole_coupling_size_MHz": 79.6, "highest_NQR_line_MHz": 40.2}}}, "ground_state": {"method": "r²SCAN+U+rVV10", "program": "dft", "energy_above_hull_meV_per_atom": 36, "magnetic_order": "antiferromagnetic"}, "notes_on_the_results": {"notes": ["By Löwdin's projections, Br's p orbital along the axis of Vzz holds 1.87 electrons, and the two across it 1.80 each on average. These counts move charge from anions to cations, so they compare only between sites with like neighbours, and to about 0.03 electron. In our tests an imbalance of under 0.2 electron followed the gradient poorly.", "The remaining notes are on the crystal's structure and ground state.", "The spins lie 7.0 Å or more apart and hardly couple, so they would be paramagnetic at all but the lowest temperatures."]}, "run_times": {"this_property": ["r²SCAN+U+rVV10 single point with electric field gradients (20 atoms, 72 k-points, spin-polarised): 83 s on 16 vCPUs (Intel Xeon).", "r²SCAN+U+rVV10 single point (20 atoms, 72 k-points, spin-polarised): 67 s on 16 vCPUs (Intel Xeon).", "Together these used 40 vCPU-minutes."]}}